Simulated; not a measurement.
{"formula": "Na3SbS4", "space_group": "P-42_1c", "property": "relaxed structure and ground state", "method": {"name": "vdW-DF3-opt2", "program": "VASP 6.6.1", "in_general": "The crystal is relaxed with density functional theory in VASP, a plane-wave PAW code, using vdW-DF3-opt2, a nonlocal van der Waals functional, with spin. DFT starts from a learned potential's guess (PET-MAD or PET-OMat) where that lies near the starting structure, and from the starting structure too where the guess goes far. A few collinear magnetic orders are tried wherever a moment survives, and the relaxation keeps the starting symmetry unless such an order lowers it. All this is at 0 K, for perfectly ordered crystals, without zero-point energy, spin–orbit coupling or a Hubbard U. VASP gives the energies, forces and stresses, and our own optimiser moves the atoms and the cell, with the stress corrected for the finite cutoff."}, "values": {"volume_Å3_per_atom": 22.72, "density_g_per_cm3": 2.91, "formation_energy_eV_per_atom": -0.816, "band_gap_eV": 1.76, "least_direct_gap_eV": 1.76, "magnetic_order": "none"}, "structure": {"cell": {"a": 7.087, "c": 7.238}, "sites": [["Na", "2a", 0, 0, 0], ["Na", "4d", 0, 0.5, 0.0652], ["Sb", "2b", 0, 0, 0.5], ["S", "8e", 0.1753, 0.2113, 0.3143]], "relaxed_in": "vdW-DF3-opt2", "starting_structure": "a measured one from the Crystallography Open Database", "before_relaxation": {"space_group": "P-42_1c", "cell": {"a": 7.165, "c": 7.29}, "sites": [["Na", "2a", 0, 0, 0], ["Na", "4d", 0, 0.5, 0.0601], ["Sb", "2b", 0, 0, 0.5], ["S", "8e", 0.1724, 0.2056, 0.3171]]}}, "measured": ["Measured at an unlisted temperature: a = 7.165 Å and c = 7.290 Å (Gamo et al., ACS Applied Energy Materials, 2021; COD 4518779). The relaxed volume is 2.9% smaller. In the measured cell, the relaxed fractional coordinates put every atom within 0.05 Å of its measured place."], "notes_on_the_results": {"notes": ["Relaxed Na₃SbS₄: space group P-42_1c, 16 atoms in the primitive cell, 22.72 Å³ per atom, 2.91 g/cm³", "Neighbours: Na1 has 8 S (4 at 2.99 and 4 at 3.36 Å) [NaS₈ triangular dodecahedron]. Na2 has 6 S (2 at 2.88 and 4 at 3.00 Å). Sb has 4 S at 2.37 Å [SbS₄ tetrahedron]. S has 1 Sb at 2.37 Å and 5 Na at 2.88 to 3.36 Å. The shortest Na–Na distance is 3.57 Å and Na–Sb 3.57 Å.", "Formation energy: −0.816 eV per atom, from bcc Na (space group Im-3m), rhombohedral Sb (space group R-3m) and orthorhombic S₈ (space group Fddd).", "Magnetism: no moments survive from a start with parallel spins.", "Band gap (vdW-DF3-opt2): 1.76 eV, direct, at Γ."]}, "run_times": {"this_calculation": ["VASP, vdW-DF3-opt2 single point, 2 runs (16 atoms): 44 s (3×3×3 k-mesh, spin-polarised, light settings) and 47 s (54 k-points) on 32 vCPUs (AMD EPYC).", "The learned potential PET-OMat, finite-difference Hessian to precondition DFT's relaxation (16 atoms): 15 s on 4 vCPUs (AMD EPYC).", "VASP, vdW-DF3-opt2 relaxation (16 atoms, 3×3×3 k-mesh, 3 steps): 78 s on 32 vCPUs (AMD EPYC).", "VASP, vdW-DF3-opt2 single point with band energies (16 atoms, 36 k-points, bands at 27 k-points): 86 s on 32 vCPUs (AMD EPYC).", "Together these used 2.3 vCPU-hours."]}}